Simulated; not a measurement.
{"material": "A free film of wurtzite (P6₃mc) ZnO with (10-10) faces, 6 layers of cations thick, in a 2×1 cell, at its crystal's own lattice, bare, doped with 1 × (1 Ga for Zn and 1 N for O) in the cell", "series": ["A free film of wurtzite (P6₃mc) ZnO with (10-10) faces, 6 layers of cations thick, in a 2×1 cell, at its crystal's own lattice, bare, doped with 1 × (a dopant's neutral group) in the cell. What changes is the dopant."], "method": "Plane-wave PAW DFT in VASP 6.6.1, with static nuclei and a 600 eV cutoff, on a neutral periodic film of Zn23GaO23N with 14 Å of vacuum and a dipole correction. It was cut from the crystal's r²SCAN+rVV10 structure (indexed on a cell of 3.231, 3.231 and 5.200 Å at 90.0°, 90.0° and 120.0°), with a face of 6.461 × 5.200 Å at 90.0°. Energies are on a 3×2 k-mesh that is shifted off Γ. Levels are on a 3×4 one with Γ, which can miss a band's edge, and so are HSE06's energies, as differences from r²SCAN+rVV10's. One-shot HSE06 is HSE06's energy and levels on r²SCAN+rVV10's orbitals, without self-consistency. There is no vibrational energy, substrate or electrode. The cell has 24 cation sites, 4 in each layer, so the dopants aren't dilute. At each depth the learned potential PET-MAD, with an electrostatic term of ours, searched their sites and surroundings, from the undoped film's r²SCAN+rVV10 structure. The dopants stay in the named layers of cations, or for an anion beside them, and anything that only balances their charge may lie about a layer further. The middle is only 2 layers under a face's, so it isn't the bulk. It is both central layers, which dopants may share, so the sign of the vacuum's step there can depend on which the search took. r²SCAN+rVV10 relaxed the lowest few, with every atom free and steps from PET-MAD, and the other functionals' values are single points on the lowest that keeps the phase, or failing that the lowest. For the solution energy the undoped film takes up 1 cation of β-Ga2O3 and 1 NH3 and gives off 1 cation of wurtzite ZnO and 1.5 H2O, with molecules as free ones at 0 K. By our own mark, a doped film keeps its phase if the bonds of the half of its cations that lie furthest from the dopants are, as vectors, within 0.16 Å of the undoped film's on average.", "known_errors": ["r²SCAN+rVV10's segregation energies, against 4 estimated from annealed surfaces (Y in ZrO2 and Al2O3, Ca in MgO and Mg in Al2O3): 143% off on average (our mark is 50%), and 3 are too large in size; 4 of 4 have the right sign. This missed our marks. Their trends across dopants, and the solution energies, are unchecked.", "The crystals' ionisation energies in HSE06, one-shot or self-consistent, against 9 from photoemission on oxides and GaN: 7% off on average (our mark is 10%), and 3 are too large in size; the changes between them are 71% off (mark 50%), and 24 of 27 go the right way. This missed our marks.", "A search with twice the effort, from another seed, found a lower form, by over 0.05 eV a cell, in 3 of 35 of the dopants' depths that keep their phase. The largest gain was 1.05 eV a cell, or 70% of their mean solution energy.", "In PBEsol, Quantum ESPRESSO's energies for each area differ from VASP's by 1.1% on average, in 82 of our bare films.", "On average over the 27 of our bare ZnO films that had both, one-shot HSE06 differs from self-consistent HSE06 by 0.4% in the energy for each area, +0.32 eV (+5.0%) in the ionisation energy and +0.09 eV (+3.4%) in the gap.", "A dopant's own empty level may be further off. One-shot gaps are wider than self-consistent ones by 10% in TiO2, 32% in CeO2, and within 5% of them in our other compounds that had both.", "A doped film often has several nearly tied forms, and which is lowest can change the vacuum's step by 1 eV, or as much as its whole size."], "thickness_at_the_crystal's_density_nm": 1.68, "segregation_energy_eV_per_Ga": {"about": "The film's energy with the dopants there, over that with them in its middle.", "in the top layer": {"r²SCAN+rVV10": -0.735, "r²SCAN": -0.744, "PBEsol": -0.69, "LDA": -0.747, "one-shot HSE06": -0.786, "methods_agree_on_the_sign": "yes"}, "in the second layer": {"r²SCAN+rVV10": -0.099, "r²SCAN": -0.1, "PBEsol": -0.099, "LDA": -0.134, "one-shot HSE06": -0.111, "methods_agree_on_the_sign": "yes"}}, "about_the_edges": "Against the vacuum beside each face. The film's own edges are its last filled and first empty levels, wherever in the film they lie.", "the_undoped_film's_own_edges_eV": {"r²SCAN+rVV10": {"top": {"ionisation_energy": 5.91, "electron_affinity": 4.8}, "bottom": {"ionisation_energy": 5.92, "electron_affinity": 4.81}, "gap": 1.11}, "one-shot HSE06": {"top": {"ionisation_energy": 6.99, "electron_affinity": 4.53}, "bottom": {"ionisation_energy": 7.01, "electron_affinity": 4.54}, "gap": 2.46}}, "about_the_sites": "Coordinations are Hoppe's effective ones, with their weighted bond lengths, and charges are Bader's.", "with_the_dopants": {"in the top layer": {"search": "PET-MAD relaxed 573 starts, of which 0 left the phase, and r²SCAN+rVV10 relaxed 1. Of PET-MAD's starts, 1 came from the forms that like dopants or hosts take.", "r²SCAN+rVV10_change_in_the_bonds_far_from_them_A": 0.0, "that_change_in_each_layer_from_the_top_A": [0.09, 0.04, 0.01, 0.0, 0.0, 0.0], "solution_energy_eV_per_Ga": {"r²SCAN+rVV10": 0.826, "r²SCAN": 0.773, "PBEsol": 0.526, "LDA": 0.697, "one-shot HSE06": 0.545, "methods_agree_on_the_sign": "yes"}, "change_from_the_undoped_film_in_the_top's_vacuum_over_the_bottom's_eV": {"r²SCAN+rVV10": -0.33, "r²SCAN": -0.34, "PBEsol": -0.3, "LDA": -0.31}, "the_film's_own_edges_eV": {"r²SCAN+rVV10": {"top": {"ionisation_energy": 5.59, "electron_affinity": 4.45}, "bottom": {"ionisation_energy": 5.93, "electron_affinity": 4.79}, "gap": 1.13}, "one-shot HSE06": {"top": {"ionisation_energy": 6.62, "electron_affinity": 4.17}, "bottom": {"ionisation_energy": 6.96, "electron_affinity": 4.51}, "gap": 2.44}}, "r²SCAN+rVV10_sites": [{"what": "Ga", "depth_under_the_top_layer_A": 0.27, "coordination": 3.9, "bond_A": 1.873, "bader_charge_e": 1.8}, {"what": "N", "depth_under_the_top_layer_A": 0.33, "distances_to_those_before_A": [1.85], "as": "1 N on 4 cations at 1.89 Å, -1.51 e"}]}, "in the second layer": {"search": "PET-MAD relaxed 572 starts, of which 0 left the phase, and r²SCAN+rVV10 relaxed 3. The others ended +0.06 and +0.15 eV from this one.", "r²SCAN+rVV10_change_in_the_bonds_far_from_them_A": 0.01, "that_change_in_each_layer_from_the_top_A": [0.05, 0.08, 0.04, 0.01, 0.01, 0.0], "solution_energy_eV_per_Ga": {"r²SCAN+rVV10": 1.461, "r²SCAN": 1.418, "PBEsol": 1.116, "LDA": 1.31, "one-shot HSE06": 1.219, "methods_agree_on_the_sign": "yes"}, "change_from_the_undoped_film_in_the_top's_vacuum_over_the_bottom's_eV": {"r²SCAN+rVV10": -0.15, "r²SCAN": -0.15, "PBEsol": -0.14, "LDA": -0.14}, "the_film's_own_edges_eV": {"r²SCAN+rVV10": {"top": {"ionisation_energy": 5.69, "electron_affinity": 4.63}, "bottom": {"ionisation_energy": 5.85, "electron_affinity": 4.79}, "gap": 1.06}, "one-shot HSE06": {"top": {"ionisation_energy": 6.64, "electron_affinity": 4.35}, "bottom": {"ionisation_energy": 6.8, "electron_affinity": 4.52}, "gap": 2.28}}, "r²SCAN+rVV10_sites": [{"what": "Ga", "depth_under_the_top_layer_A": 3.12, "coordination": 3.9, "bond_A": 1.889, "bader_charge_e": 1.78}, {"what": "N", "depth_under_the_top_layer_A": 3.16, "distances_to_those_before_A": [1.86], "as": "1 N on 4 cations at 1.90 Å, -1.53 e"}]}, "in the middle": {"search": "PET-MAD relaxed 573 starts, of which 0 left the phase, and r²SCAN+rVV10 relaxed 3. Of PET-MAD's starts, 1 came from the forms that like dopants or hosts take. The others ended +0.08 and +0.12 eV from this one.", "r²SCAN+rVV10_change_in_the_bonds_far_from_them_A": 0.01, "that_change_in_each_layer_from_the_top_A": [0.0, 0.01, 0.04, 0.1, 0.05, 0.02], "solution_energy_eV_per_Ga": {"r²SCAN+rVV10": 1.561, "r²SCAN": 1.518, "PBEsol": 1.215, "LDA": 1.444, "one-shot HSE06": 1.33, "methods_agree_on_the_sign": "yes"}, "change_from_the_undoped_film_in_the_top's_vacuum_over_the_bottom's_eV": {"r²SCAN+rVV10": 0.44, "r²SCAN": 0.45, "PBEsol": 0.38, "LDA": 0.39}, "the_film's_own_edges_eV": {"r²SCAN+rVV10": {"top": {"ionisation_energy": 5.92, "electron_affinity": 4.98}, "bottom": {"ionisation_energy": 5.5, "electron_affinity": 4.56}, "gap": 0.94}, "one-shot HSE06": {"top": {"ionisation_energy": 7.01, "electron_affinity": 4.73}, "bottom": {"ionisation_energy": 6.58, "electron_affinity": 4.3}, "gap": 2.28}}, "r²SCAN+rVV10_sites": [{"what": "Ga", "depth_under_the_top_layer_A": 8.69, "coordination": 3.9, "bond_A": 1.883, "bader_charge_e": 1.77}, {"what": "N", "depth_under_the_top_layer_A": 7.85, "distances_to_those_before_A": [1.84], "as": "1 N on 4 cations at 1.92 Å, -1.52 e"}]}}, "r²SCAN+rVV10_structure_with_the_dopants_in_the_top_layer": {"cell_A": [[6.461, 0.0, 0.0], [0.0, 5.2, 0.0], [0.0, 0.0, 28.8]], "fractional_positions": {"O": "0.0079 0.8737 0.7572; 0.4934 0.8737 0.7572; 0.7507 0.3754 0.7286; 0.2508 0.8730 0.6666; 0.7508 0.8741 0.6642; 0.5007 0.3736 0.6304; 0.0009 0.3736 0.6304; 0.5003 0.8750 0.5674; 0.0023 0.8750 0.5674; 0.7513 0.3749 0.5337; 0.2513 0.3750 0.5335; 0.7517 0.8754 0.4702; 0.2517 0.8754 0.4698; 0.5019 0.3758 0.4365; 0.0016 0.3758 0.4365; 0.0020 0.8746 0.3730; 0.5023 0.8746 0.3730; 0.2521 0.3767 0.3391; 0.7521 0.3767 0.3391; 0.2525 0.8769 0.2760; 0.7525 0.8769 0.2759; 0.5024 0.3832 0.2428; 0.0025 0.3832 0.2428", "Zn": "0.0083 0.5140 0.7497; 0.4931 0.5140 0.7497; 0.7507 0.9964 0.7310; 0.2508 0.4841 0.6646; 0.7508 0.4951 0.6620; 0.5004 0.9931 0.6324; 0.0012 0.9931 0.6324; 0.5009 0.4951 0.5659; 0.0017 0.4950 0.5659; 0.7513 0.9952 0.5351; 0.2513 0.9955 0.5347; 0.7518 0.4955 0.4689; 0.2518 0.4955 0.4687; 0.0014 0.9966 0.4379; 0.5021 0.9966 0.4379; 0.0021 0.4938 0.3711; 0.5022 0.4938 0.3711; 0.2522 0.9997 0.3424; 0.7522 0.9997 0.3423; 0.2525 0.4986 0.2714; 0.7525 0.4985 0.2713; 0.5025 0.0346 0.2544; 0.0026 0.0346 0.2544", "Ga": "0.2506 0.9968 0.7309", "N": "0.2507 0.3529 0.7290"}}, "run_times": ["a crystal's r²SCAN+rVV10 relaxation in VASP, with steps from PET-MAD (4 atoms): 283 s on 8 vCPUs (AMD EPYC).", "a search of the faces with the learned potential PET-MAD, 4 runs (24 to 48 atoms): 106 to 250 s each on 16 vCPUs (AMD EPYC, Intel Xeon).", "a film's r²SCAN+rVV10 relaxation in VASP, with steps from PET-MAD, 8 runs (24 to 48 atoms): 346 to 1,911 s each on 16 vCPUs (AMD EPYC, Intel Xeon).", "a film's r²SCAN+rVV10 relaxation in VASP, with steps from PET-MAD, 3 runs (48 atoms): 555 to 705 s each on 32 vCPUs (AMD EPYC, Intel Xeon).", "a search of the dopants' sites with the learned potential PET-MAD, 12 runs (48 atoms): 57 to 120 s each on 32 vCPUs (AMD EPYC, Intel Xeon).", "a search of the dopants' sites with the learned potential PET-MAD, 2 runs (48 atoms): 18 to 23 s each on 8 vCPUs (AMD EPYC).", "a film's single points in VASP, in r²SCAN+rVV10, r²SCAN, PBEsol and the LDA, with Bader's charges by critic2, 4 runs (48 atoms): 1,058 to 1,862 s each on 32 vCPUs (AMD EPYC, Intel Xeon).", "a film's one-shot HSE06 single point in VASP, after one in r²SCAN+rVV10, 4 runs (48 atoms): 1,926 to 2,563 s each on 16 vCPUs (AMD EPYC, Intel Xeon).", "a crystal's single points in VASP, in r²SCAN+rVV10, r²SCAN, PBEsol and the LDA, with Bader's charges by critic2, 2 runs (4 to 8 atoms): 258 to 281 s each on 8 vCPUs (AMD EPYC, Intel Xeon).", "a crystal's one-shot HSE06 single point in VASP, after one in r²SCAN+rVV10, 2 runs (8 to 10 atoms): 327 to 515 s each on 16 vCPUs (AMD EPYC).", "a crystal's r²SCAN+rVV10 relaxation in VASP, with steps from PET-MAD (10 atoms): 543 s on 16 vCPUs (AMD EPYC).", "a crystal's single points in VASP, in r²SCAN+rVV10, r²SCAN, PBEsol and the LDA, with Bader's charges by critic2 (10 atoms): 446 s on 16 vCPUs (AMD EPYC).", "a crystal's one-shot HSE06 single point in VASP, after one in r²SCAN+rVV10 (4 atoms): 370 s on 8 vCPUs (AMD EPYC).", "a molecule's r²SCAN+rVV10 relaxation in VASP, and its single points in the other functionals, 2 runs (3 to 4 atoms): 344 to 457 s each on 16 vCPUs (AMD EPYC, Intel Xeon)."]}